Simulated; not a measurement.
{"material": "amorphous SiO₂", "defect": "Ta in place of Si", "method": "These results are calculated by density functional theory, in the hybrid HSE06 unless a key names another functional. The film is modelled by 6 periodic cells, with no surface, which were chosen from 12 for a low energy, a wide gap and few dangling bonds. First the learned potential PET-MAD-S 1.6 quenched them from the melt at about 80 K/ps, with springs to keep hot anions from pairing. r²SCAN then aged each by keeping whichever of over 100 local disturbances lowered it, and r²SCAN+rVV10 relaxed it to zero stress. Plain r²SCAN then relaxed its atoms once more. Each site is a random Si atom of a cell. The film only relaxes about the defect, and isn't melted or annealed with it, so an impurity that was there during growth may be bonded otherwise. Our plane-wave PAW DFT code relaxed each charge at fixed volume and spin, first in r²SCAN (500 eV) from distorted starts and from the neighbouring charges' structures, and then in HSE06 (450 eV) from the best of those, at the k-point (¼, ¼, ¼), with Γ too for the band edges. Spin–orbit coupling and zero-point motion are left out. Charged cells have Kumagai and Oba's correction, and vertical levels that of Gake et al., both in our own code, with the film's dielectric constants from perturbation theory in r²SCAN, at Γ in one to three of its cells.", "known_error": "In our tests, mostly on vacancies, H and main-group guests in oxides and nitrides, a site's thermodynamic level in HSE06 moved by 0.05 eV in VASP at the same structures (root mean square), by 0.2 in a cell four times as large, and by 0.2 with 60% more starts, which moved a mean of six sites by 0.1. Most hardly moved, and a few by 1 eV or more. Those starts moved HSE06's vertical levels by 0.4 eV, and formation energies in both HSE06 and r²SCAN by 0.2, apart from two sites in Si₃N₄. Where we compared them, HSE06's gaps of such cells lay from about 1.5 eV under measured ones (SiO₂ and AlN) to about 1 over (Nb₂O₅), so whether a level near an edge is in a real film's gap isn't settled.", "check_against_measurements": "In HSE06, eleven vertical levels in amorphous oxides were 0.9 eV from measured absorption, photoemission and detrapping energies (root mean square), which misses our bar of 0.6, though an absorption also has the attraction that these leave out. The error in a change was 1.2 eV, against 2.1 for predicting none. HSE06's thermodynamic levels in two silicate glasses failed against redox potentials in melts: under 80% of pairs were in order, and changes were worse than predicting none. A melt compensates each charge and these cells don't, and the errors follow the defect's charge, by about 1 eV for each unit.", "warnings": ["Some of these results are doubtful; see the notes after them."], "definitions": "A level is the Fermi level at which two relaxed charges are equal in energy, whatever barrier lies between them. A vertical level keeps the atoms of its first charge, and has no attraction between electron and hole. Each method's edges are its own highest filled and lowest empty levels of the same cell with nothing added. They can be tail states, and they and the film's own traps can lie on the miscoordinated atoms that a fast quench leaves. U is the level at which a charge gains an electron less that at which it loses one. It is given only at sites where every carrier is on or beside the defect, and the spin on the Ta changes in both steps with no bond between anions made or broken, so its mean needn't be the difference of the mean levels. A carrier counts as spread if under about half of it lies in a sphere of 15 atoms' volume. So small a cell can't hold a shallow, hydrogen-like state. A state with no unpaired electron is spin-restricted. Each method has its own state of each charge, which is the lowest that it found, except that one with a spread carrier has to be 0.7 eV lower to count, and one with a carrier trapped elsewhere 0.5 eV. Charges that weren't tried can be lower, as the film itself can trap further carriers. A bond is any contact within 0.45 Å of the covalent radii's sum that no third atom bridges at over 80°. Formation energies have the Fermi level at the method's own valence edge, and exchange atoms with bcc Ta and Si. They leave out what the glass itself gained, where undoing the defect shows a gain. If the Ta held all the change, its formal valence would be the charge plus 4. An atom's spin or share is that in its Voronoi cell.", "charges_tried": ["+1", "0", "−1"], "site": "2 of 6", "place_angstrom": [9.77, 5.28, 6.65], "bonds_of_the_Si_that_was_there_in_r2scan": "O at 1.60, O at 1.61, O at 1.62, O at 1.64 Å", "the_host_cells_atoms_by_number_of_bonds_in_r2scan": {"O": {"2": 72}, "Si": {"4": 36}}, "structure_before_relaxing_made_from_the_r2scan_host": {"lattice_angstrom": [[11.727, 0.015, -0.007], [0.015, 11.403, 0.171], [-0.007, 0.171, 11.573]], "positions_angstrom": {"O1": [3.82, 2.45, 1.67], "O2": [4.86, 1.62, 11.24], "O3": [5.85, 9.45, 1.54], "O4": [7.17, 10.68, 3.38], "O5": [0.85, 3.22, 7.81], "O6": [8.36, 8.76, 2.03], "O7": [6.43, 3.31, 5.99], "O8": [9.11, 4.17, 11.43], "O9": [11.18, 3.27, 10.03], "O10": [3.22, 9.47, 1.35], "O11": [8.32, 3.77, 4.19], "O12": [1.16, 5.36, 11.24], "O13": [7.91, 1.78, 7.53], "O14": [8.79, 6.46, 0.84], "O15": [11.63, 5.28, 2.88], "O16": [5.78, 6.83, 11.23], "O17": [3.09, 5.37, 9.44], "O18": [7.32, 2.04, 10.7], "O19": [3.64, 5.29, 0.4], "O20": [8.17, 5.28, 6.36], "O21": [9.35, 11.15, 6.89], "O22": [2.46, 0.52, 0.26], "O23": [4.16, 6.84, 4.23], "O24": [1.59, 3.27, 2.78], "O25": [9.71, 1.6, 11.51], "O26": [4.35, 0.02, 2.32], "O27": [10.11, 4.2, 7.78], "O28": [1.82, 3.36, 5.32], "O29": [9.74, 2.1, 5.67], "O30": [3.39, 2.97, 7.4], "O31": [10.5, 1.63, 8.13], "O32": [2.71, 7.66, 7.98], "O33": [7.91, 6.12, 9.99], "O34": [2.26, 5.29, 6.94], "O35": [10.15, 9.5, 11.03], "O36": [11.37, 3.28, 1.02], "O37": [10.45, 6.17, 10.46], "O38": [9.48, 6.71, 3.33], "O39": [6.07, 1.78, 3.05], "O40": [0.41, 8.67, 6.94], "O41": [2.91, 10.07, 10.35], "O42": [8.49, 11.21, 10.05], "O43": [2.39, 10.21, 7.74], "O44": [5.48, 5.63, 2.1], "O45": [10.49, 5.0, 5.21], "O46": [3.56, 0.79, 8.89], "O47": [9.61, 8.83, 5.98], "O48": [8.69, 1.38, 3.32], "O49": [3.83, 4.37, 3.79], "O50": [10.86, 8.05, 1.54], "O51": [5.88, 4.16, 11.47], "O52": [2.65, 8.63, 5.55], "O53": [0.72, 6.24, 8.84], "O54": [0.58, 7.9, 10.9], "O55": [0.8, 9.96, 0.5], "O56": [4.88, 9.89, 8.46], "O57": [7.2, 9.56, 7.13], "O58": [11.51, 7.32, 4.8], "O59": [6.25, 5.4, 4.52], "O60": [7.83, 11.16, 0.94], "O61": [7.63, 8.71, 10.56], "O62": [7.03, 0.81, 5.27], "O63": [10.34, 6.71, 7.13], "O64": [10.8, 2.86, 3.47], "O65": [5.33, 1.24, 7.14], "O66": [3.54, 1.84, 4.09], "O67": [5.32, 2.93, 9.14], "O68": [4.46, 9.29, 3.81], "O69": [5.12, 8.33, 6.26], "O70": [9.31, 9.15, 8.58], "O71": [6.15, 7.63, 8.66], "O72": [2.7, 3.19, 10.94], "Si73": [8.33, 0.85, 11.11], "Si74": [0.28, 6.41, 10.38], "Si75": [0.06, 3.68, 2.53], "Si76": [5.88, 2.74, 10.65], "Si77": [4.47, 9.85, 2.3], "Si78": [10.8, 6.07, 4.03], "Si79": [5.82, 8.86, 7.63], "Si80": [11.47, 8.79, 0.22], "Si81": [9.37, 1.3, 7.03], "Si82": [6.67, 1.8, 6.49], "Si83": [3.46, 10.57, 8.91], "Si84": [10.33, 3.1, 11.4], "Si85": [8.88, 9.63, 10.06], "Si86": [6.84, 7.34, 10.1], "Si87": [11.11, 3.1, 8.43], "Si88": [3.4, 1.83, 0.23], "Si89": [8.82, 9.66, 7.13], "Si90": [2.02, 8.8, 7.04], "Si91": [7.33, 9.98, 1.93], "Si92": [4.92, 5.55, 3.63], "Si93": [2.36, 10.31, 0.25], "Si94": [4.12, 8.26, 4.99], "Si95": [10.93, 7.91, 6.2], "Si96": [4.49, 1.52, 2.82], "Si97": [7.23, 0.81, 3.68], "Si98": [7.3, 4.45, 5.26], "Si99": [9.41, 2.56, 4.17], "Si100": [9.04, 5.75, 11.09], "Si101": [2.69, 3.24, 3.97], "Si102": [2.24, 6.15, 8.3], "Si103": [2.64, 4.81, 10.9], "Si104": [4.38, 2.0, 8.19], "Si105": [9.36, 7.51, 1.93], "Si106": [5.25, 5.38, 0.51], "Si107": [2.07, 3.68, 6.87], "Ta108": [9.77, 5.28, 6.65]}}, "gap_in_hse06_ev": 7.51, "gap_in_r2scan_ev": 6.36, "levels": [{"charges": "+1/0", "above_valence_edge_in_hse06_ev": 4.65, "below_conduction_edge_in_hse06_ev": 2.86, "above_valence_edge_in_r2scan_ev": 3.8}, {"charges": "0/−1", "above_valence_edge_in_hse06_ev": 6.23, "below_conduction_edge_in_hse06_ev": 1.28, "above_valence_edge_in_r2scan_ev": 5.27}], "vertical_levels": [{"from_charge": "+1", "to_charge": "0", "above_valence_edge_in_hse06_ev": 6.23, "below_conduction_edge_in_hse06_ev": 1.28}, {"from_charge": "0", "to_charge": "+1", "above_valence_edge_in_hse06_ev": 3.15, "below_conduction_edge_in_hse06_ev": 4.36}, {"from_charge": "0", "to_charge": "−1", "above_valence_edge_in_hse06_ev": 7.94, "below_conduction_edge_in_hse06_ev": -0.43, "notes_on_hse06": ["Here it lies within the conduction band."]}, {"from_charge": "−1", "to_charge": "0", "above_valence_edge_in_hse06_ev": 2.64, "below_conduction_edge_in_hse06_ev": 4.87}], "u_by_charge_in_hse06_ev": {"0": 1.58}, "states_in_hse06": [{"charge": "+1", "unpaired_electrons": 0, "lowest_of_the_charges_tried_at_fermi_levels": "below 4.65 eV", "formation_energy_in_r2scan_ev": -1.51, "correction_included_in_hse06_ev": 0.6, "bonds_of_the_added_Ta": "O at 1.82, O at 1.83, O at 1.84, O at 1.85 Å", "unpaired_electrons_tried_in_either_method": [0], "starts": {"HSE06": 1, "r²SCAN": 8}, "largest_force_ev_per_angstrom": 0.033, "relaxed_positions_of_atoms_that_moved_over_0.15_angstrom": {"O5": [0.82, 3.03, 7.82], "O7": [6.28, 3.24, 5.91], "O9": [11.34, 2.97, 10.18], "O20": [7.88, 5.26, 6.39], "O21": [9.26, 11.26, 6.71], "O27": [10.2, 4.11, 8.16], "O28": [1.83, 3.21, 5.37], "O29": [9.65, 2.38, 5.82], "O31": [10.4, 1.54, 8.18], "O34": [2.08, 5.2, 6.92], "O40": [0.41, 8.83, 6.88], "O47": [9.59, 8.95, 5.88], "O48": [8.7, 1.39, 3.48], "O49": [3.68, 4.43, 3.77], "O59": [6.09, 5.39, 4.47], "O63": [10.32, 6.93, 7.15], "O64": [10.74, 2.98, 3.57], "O70": [9.33, 9.31, 8.48], "Si87": [11.18, 2.88, 8.6], "Si89": [8.77, 9.77, 7.03], "Si92": [4.77, 5.59, 3.57], "Si95": [10.94, 8.1, 6.14], "Si98": [7.09, 4.42, 5.2], "Ta108": [9.68, 5.27, 6.82]}}, {"charge": "0", "unpaired_electrons": 1, "carriers": "on or beside the defect", "lowest_of_the_charges_tried_at_fermi_levels": "above 4.65 eV and below 6.23 eV", "formation_energy_in_r2scan_ev": 2.29, "bonds_of_the_added_Ta": "O at 1.89, O at 1.90, O at 1.91, O at 1.91 Å", "atoms_with_most_spin": [{"atom": "Ta108", "spin": 0.72}], "unpaired_electrons_tried_in_either_method": [1], "starts": {"HSE06": 1, "r²SCAN": 11}, "largest_force_ev_per_angstrom": 0.021, "relaxed_positions_of_atoms_that_moved_over_0.15_angstrom": {"O1": [3.58, 2.3, 1.76], "O2": [4.96, 1.65, 11.43], "O3": [5.67, 9.86, 1.35], "O5": [0.55, 2.82, 7.68], "O6": [7.92, 8.6, 1.89], "O7": [6.24, 3.2, 5.77], "O8": [9.35, 4.21, 11.42], "O9": [11.37, 2.87, 10.18], "O11": [8.18, 3.86, 4.13], "O12": [1.25, 5.23, 11.14], "O13": [7.59, 1.66, 7.48], "O14": [9.07, 6.55, 0.75], "O15": [11.45, 5.31, 2.86], "O16": [5.95, 6.81, 11.22], "O17": [3.2, 5.53, 9.4], "O20": [7.87, 5.1, 6.48], "O21": [9.22, 11.21, 6.67], "O23": [4.0, 6.78, 4.3], "O24": [1.46, 3.32, 3.1], "O25": [9.72, 1.61, 11.72], "O26": [3.94, -0.11, 2.71], "O27": [10.06, 4.16, 8.39], "O28": [2.0, 3.58, 5.58], "O29": [9.49, 2.31, 5.81], "O30": [3.13, 3.04, 7.9], "O31": [10.12, 1.55, 8.25], "O32": [2.77, 7.55, 7.51], "O33": [8.09, 6.11, 9.96], "O34": [1.58, 5.2, 7.47], "O35": [10.32, 9.29, 10.86], "O36": [11.47, 3.22, 1.15], "O37": [10.65, 6.18, 10.32], "O38": [9.35, 6.85, 3.3], "O39": [5.88, 1.59, 2.98], "O40": [0.57, 8.95, 6.62], "O42": [8.64, 11.19, 10.16], "O45": [10.25, 5.21, 5.17], "O46": [3.66, 0.68, 9.06], "O48": [8.49, 1.38, 3.51], "O50": [10.53, 8.62, 1.78], "O52": [2.86, 8.97, 5.38], "O53": [1.09, 7.09, 9.31], "O54": [0.51, 7.67, 11.8], "O58": [11.51, 7.4, 4.65], "O61": [7.74, 8.7, 10.43], "O62": [6.66, 0.64, 5.27], "O63": [10.84, 6.87, 7.17], "O64": [10.63, 2.88, 3.55], "O65": [4.98, 1.37, 7.08], "O66": [3.47, 1.91, 4.26], "O68": [4.77, 9.01, 3.6], "O70": [9.43, 9.32, 8.49], "O72": [2.87, 3.2, 10.88], "Si74": [0.43, 6.54, 10.67], "Si75": [-0.04, 3.69, 2.67], "Si78": [10.66, 6.19, 3.96], "Si80": [11.41, 8.87, 0.45], "Si81": [9.11, 1.31, 7.03], "Si82": [6.37, 1.73, 6.41], "Si84": [10.47, 3.03, 11.52], "Si87": [10.99, 2.85, 8.62], "Si90": [2.16, 8.92, 6.83], "Si91": [7.19, 10.03, 1.88], "Si95": [11.1, 8.04, 6.09], "Si96": [4.27, 1.42, 2.94], "Si97": [7.04, 0.72, 3.72], "Si98": [7.13, 4.43, 5.23], "Si99": [9.22, 2.63, 4.24], "Si100": [9.27, 5.78, 11.03], "Si101": [2.67, 3.32, 4.15], "Si102": [2.2, 6.35, 8.41], "Si103": [2.77, 4.82, 10.82], "Si104": [4.26, 2.01, 8.36], "Si105": [9.21, 7.67, 1.92], "Si107": [1.84, 3.64, 7.16], "Ta108": [9.69, 5.37, 6.99]}}, {"charge": "−1", "unpaired_electrons": 0, "carriers": "on or beside the defect", "lowest_of_the_charges_tried_at_fermi_levels": "above 6.23 eV", "formation_energy_in_r2scan_ev": 7.55, "correction_included_in_hse06_ev": 0.23, "bonds_of_the_added_Ta": "O at 1.73, O at 1.93, O at 1.97, O at 2.00, Si at 2.68 Å", "unpaired_electrons_tried_in_either_method": [0, 2], "starts": {"HSE06": 1, "r²SCAN": 20}, "largest_force_ev_per_angstrom": 0.026, "relaxed_positions_of_atoms_that_moved_over_0.15_angstrom": {"O1": [3.63, 2.3, 1.73], "O3": [5.69, 9.73, 1.32], "O5": [0.43, 3.34, 7.7], "O6": [8.08, 8.74, 1.86], "O8": [9.21, 4.25, 11.52], "O9": [11.17, 3.1, 10.09], "O11": [8.16, 3.69, 3.99], "O13": [7.67, 1.59, 7.5], "O14": [9.1, 6.62, 0.75], "O15": [11.4, 5.27, 2.83], "O20": [8.07, 6.68, 7.28], "O21": [9.29, 11.11, 6.74], "O22": [2.53, 0.48, 0.13], "O23": [4.09, 6.7, 4.39], "O24": [1.49, 3.37, 2.97], "O26": [4.02, -0.13, 2.61], "O27": [9.63, 4.12, 8.22], "O28": [1.84, 3.41, 5.48], "O29": [9.51, 2.17, 5.71], "O30": [3.02, 2.97, 7.79], "O31": [10.26, 1.59, 8.14], "O32": [2.9, 7.69, 7.74], "O34": [2.04, 5.33, 7.12], "O37": [10.53, 6.11, 10.27], "O38": [9.35, 6.89, 3.3], "O39": [5.9, 1.62, 3.0], "O40": [0.6, 8.77, 6.71], "O45": [10.11, 5.18, 5.12], "O46": [3.64, 0.73, 9.01], "O47": [9.75, 8.76, 6.0], "O48": [8.56, 1.26, 3.4], "O50": [10.71, 8.54, 1.79], "O52": [2.86, 8.86, 5.43], "O53": [0.95, 6.81, 9.08], "O54": [0.48, 7.73, 11.48], "O55": [0.78, 10.05, 0.37], "O58": [11.53, 7.33, 4.63], "O62": [6.75, 0.69, 5.26], "O63": [10.82, 6.64, 7.08], "O65": [5.04, 1.42, 7.05], "O66": [3.41, 1.84, 4.19], "O68": [4.68, 8.97, 3.59], "O70": [9.45, 9.26, 8.58], "O71": [6.03, 7.62, 8.76], "Si74": [0.33, 6.47, 10.51], "Si78": [10.63, 6.14, 3.97], "Si80": [11.42, 8.89, 0.38], "Si81": [9.18, 1.24, 6.99], "Si82": [6.47, 1.77, 6.43], "Si87": [10.81, 3.06, 8.53], "Si90": [2.18, 8.9, 6.89], "Si91": [7.18, 10.06, 1.84], "Si94": [4.26, 8.2, 4.94], "Si95": [11.12, 7.88, 6.12], "Si96": [4.29, 1.41, 2.91], "Si97": [7.07, 0.72, 3.69], "Si99": [9.26, 2.53, 4.15], "Si102": [2.3, 6.33, 8.35], "Si104": [4.23, 2.05, 8.28], "Si105": [9.3, 7.71, 1.93], "Si107": [1.83, 3.74, 7.04], "Ta108": [9.25, 5.47, 6.89]}}], "notes_on_the_results": {"warnings": ["HSE06 often shares a hole between two O in silica, as at five of our six sites of Al there, where spin resonance finds it on one."]}}